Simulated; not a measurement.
{"material": "amorphous SiO₂/largely crystalline HfO₂ with an oxide layer of Pb", "family": "dipole layers between amorphous silica and largely crystalline hafnia", "design": {"dopant": "Pb", "codopant": null, "share": 50}, "added_cations_1e14_per_cm2": {"Pb": 7.26}, "method": "Learned potentials made this structure. NEP89 quenched the two films, and PET-MAD relaxed them, and then, with every mass set to 25 u, melted the middle of the stack at 5000 K, held it at 3200 K for 4.5 ps, cooled it to 1400 K in 9 ps and then to 100 K, and relaxed it. r²SCAN at 500 eV (PAW, Γ point, dipole correction) then relaxed it for up to 12 steps, towards 0.12 eV/Å. Atoms tagged 0 stayed where the potentials put them, and those tagged 2 moved as one body. The undoped stacks' and crystalline oxides' values were calculated beforehand in the DFT code, with the same PAW files. A threshold shift is the vacuum step of a blank, which is the same stack with a layer of HfO₂, less this stack's.", "check_against_measurements": "This method missed its check: for six elements, differences between mean shifts were 0.32 V off, where 0.25 was allowed and predicting no change gives 0.44. That supports a large change's direction, and not its size. The other quantities are unchecked. No measured shift was compared for Pb.", "limits": "There is no silicon channel, gate metal or fixed charge, and the layer was put at the interface by hand. The potentials have no explicit long-range electrostatics. PET-MAD's energies favour large dipoles more than r²SCAN's do, so it probably exaggerates differences between layers. The slab's free faces can set its gap. The melt's height is fixed by an assumed volume for each oxide, which the added thickness mostly repeats.", "note": "This is one small glass. Its step scatters from glass to glass by 0.6 to 1.2 V, depending on the layer, so only the mean of many is a prediction. A state's shares are as the DFT code divides it among the atoms, and another division would give other shares.", "zero_of_the_shifts": "The blank only adds HfO₂ to HfO₂, which should shift nothing, yet its vacuum step lies 0.26 ± 0.05 V from that of the stack with no layer, for an unknown cause. So the zero of these shifts is unsure by about that much, and those from the blank were mostly more negative than the measured ones.", "threshold_shift_of_all_cells_V": {"mean": -0.876, "standard_error": 0.071, "cells": 128, "mean_from_the_stack_with_no_layer": -0.611}, "r2SCAN": {"vacuum_step_hafnia_less_silica_eV": -1.149, "slab_gap_eV": 3.618, "highest_filled_state_shares": {"Si": 0.0, "O": 0.95, "Hf": 0.04, "Pb": 0.0}, "lowest_empty_state_shares": {"Si": 0.01, "O": 0.36, "Hf": 0.03, "Pb": 0.6}, "threshold_shift_V": -0.764, "largest_force_left_eV_per_angstrom": 0.074, "dopants": {"Pb": {"effective_coordination_number": 3.3, "oxygen_bond_angstrom": 2.312, "share_of_its_oxygens_on_Si": 0.42, "share_of_its_oxygens_on_Hf": 0.68}}, "Si_O_Si_bridges": 44, "oxygens_on_one_Si": 8, "O_O_bonds": 0}, "structure_from_the_learned_potentials": {"cell_angstrom": [10.5, 10.5, 30.0], "elements": "Si Si O O O O Si Si O Si Si Si O O Si O O O O O Si Si Si O Si Si O O Si Si O Si O O O O O Si Si O O O O O O O O O O O Si O Si O O O Si O O O Si O O O O O O O O Si Si O O O O O O O O Hf Hf O Hf Hf O O Hf O O Hf Hf O O O Hf O O O O O O O Hf O O Hf Hf Hf Hf O O Hf Hf O O O Hf Hf O O O O O O Hf O O Hf Hf O O O O Hf O O Hf O O O Hf O Hf O O Pb Pb O Pb O O O Pb Pb Pb Pb O O O Pb", "tags": "0101000101110111110101010110000011101111000110111011010110100001100110101222221122222221122112121212111111122221122122211121221212122111112211111111111111111111", "positions_angstrom": [[0.085, 1.847, 6.47], [1.066, 8.163, 9.505], [5.733, 1.923, 9.132], [1.181, 5.572, 11.227], [9.48, 2.924, 5.839], [9.494, 8.159, 6.41], [8.336, 3.964, 6.466], [0.121, 2.623, 12.69], [6.788, 7.422, 6.18], [3.044, 2.943, 11.687], [6.871, 1.344, 10.15], [3.777, 0.174, 13.014], [6.843, 3.628, 5.891], [3.71, 6.846, 11.729], [4.584, 8.158, 11.352], [3.157, 4.392, 12.451], [6.104, 8.183, 12.0], [9.588, 1.464, 12.212], [8.656, 5.58, 6.361], [7.803, 10.148, 12.739], [0.212, 9.227, 6.761], [10.187, 4.892, 11.078], [4.4, 2.756, 8.737], [8.713, 6.117, 17.15], [8.275, 7.118, 6.842], [8.88, 7.137, 9.875], [1.282, 8.8, 10.939], [4.267, 8.167, 5.398], [3.259, 9.254, 6.149], [3.869, 7.798, 8.517], [1.657, 8.867, 6.038], [5.261, 3.991, 6.152], [9.283, 7.047, 14.858], [8.477, 8.379, 10.845], [2.481, 10.071, 13.831], [4.216, 2.88, 5.527], [3.992, 9.607, 11.786], [9.234, 2.748, 15.162], [7.254, 9.221, 11.489], [3.599, 3.103, 10.144], [1.594, 2.156, 5.921], [10.28, 0.24, 6.274], [2.362, 7.375, 8.945], [4.832, 8.061, 9.768], [4.967, 0.028, 14.133], [8.092, 7.309, 8.462], [8.356, 1.598, 9.553], [1.486, 2.469, 11.859], [9.975, 4.094, 12.487], [3.715, 9.208, 7.719], [9.531, 5.748, 15.774], [6.985, 1.93, 11.706], [5.203, 6.975, 6.078], [0.601, 5.619, 16.211], [8.313, 3.641, 8.046], [8.068, 1.957, 14.263], [8.062, 1.27, 12.756], [0.012, 2.103, 8.071], [10.416, 7.027, 9.443], [4.516, 6.73, 7.517], [3.172, 1.799, 6.198], [5.078, 5.465, 5.452], [3.427, 1.845, 7.809], [8.844, 5.811, 10.841], [10.105, 3.71, 9.969], [3.462, 0.288, 5.641], [4.916, 3.97, 7.764], [3.807, 1.707, 12.435], [6.673, 10.245, 10.358], [9.313, 2.744, 8.94], [2.455, 5.899, 12.258], [0.502, 9.185, 8.379], [9.456, 2.172, 16.661], [4.288, 4.259, 22.789], [1.811, 2.504, 24.546], [4.62, 6.009, 24.6], [9.87, 2.502, 24.601], [1.811, 6.006, 24.547], [5.37, 4.385, 18.804], [9.332, 5.966, 19.167], [3.177, 9.506, 23.073], [7.06, 9.507, 24.545], [5.765, 7.755, 24.175], [0.513, 4.251, 24.176], [4.287, 0.757, 22.789], [1.76, 7.756, 22.588], [0.512, 7.752, 24.175], [2.789, 7.79, 18.92], [4.305, 2.622, 17.071], [0.516, 0.752, 24.176], [8.428, 9.505, 23.073], [8.122, 4.175, 18.989], [5.302, 7.709, 18.89], [9.54, 0.753, 22.788], [4.164, 2.462, 19.215], [7.01, 7.752, 22.588], [5.612, 9.518, 20.629], [1.811, 9.504, 24.546], [0.189, 0.782, 18.79], [7.062, 6.007, 24.548], [3.475, 5.765, 17.13], [2.893, 9.496, 20.873], [6.746, 4.282, 20.469], [5.6, 5.997, 20.718], [8.162, 0.753, 18.985], [1.461, 7.736, 20.477], [1.426, 4.217, 20.507], [3.176, 6.008, 23.074], [5.762, 0.755, 24.176], [4.619, 9.505, 24.6], [7.058, 2.504, 24.545], [4.181, 9.516, 19.113], [9.373, 9.501, 19.183], [9.87, 6.003, 24.598], [1.76, 4.255, 22.59], [9.492, 9.456, 17.073], [8.427, 2.502, 23.074], [8.427, 6.003, 23.073], [4.617, 2.508, 24.601], [0.355, 9.484, 20.601], [5.419, 0.761, 18.856], [0.17, 7.63, 18.772], [9.538, 4.251, 22.789], [8.166, 2.488, 20.914], [3.177, 2.507, 23.073], [7.01, 0.754, 22.589], [2.882, 2.46, 20.939], [5.762, 4.256, 24.177], [9.366, 2.495, 19.195], [7.007, 4.256, 22.59], [8.139, 5.997, 20.869], [1.76, 0.757, 22.588], [9.538, 7.754, 22.786], [6.701, 7.764, 20.471], [8.106, 7.826, 19.005], [2.872, 6.038, 20.892], [6.783, 0.749, 20.471], [5.631, 2.541, 20.629], [4.288, 7.757, 22.787], [9.87, 9.502, 24.6], [1.545, 0.738, 20.46], [0.335, 5.967, 20.656], [4.101, 6.058, 19.239], [8.136, 9.529, 20.924], [2.892, 0.787, 18.964], [0.696, 8.646, 13.032], [5.648, 0.865, 16.442], [8.93, 4.332, 15.208], [5.314, 4.543, 16.547], [0.134, 4.214, 18.768], [0.159, 2.471, 14.338], [2.82, 4.152, 19.056], [0.537, 0.48, 16.58], [1.622, 7.512, 16.876], [4.115, 8.621, 15.016], [1.863, 3.906, 16.933], [0.324, 2.476, 20.649], [4.226, 9.672, 16.988], [1.891, 6.711, 13.52], [7.918, 8.148, 16.256]]}, "structure_after_r2SCAN": {"cell_angstrom": [10.5, 10.5, 30.0], "elements": "Si Si O O O O Si Si O Si Si Si O O Si O O O O O Si Si Si O Si Si O O Si Si O Si O O O O O Si Si O O O O O O O O O O O Si O Si O O O Si O O O Si O O O O O O O O Si Si O O O O O O O O Hf Hf O Hf Hf O O Hf O O Hf Hf O O O Hf O O O O O O O Hf O O Hf Hf Hf Hf O O Hf Hf O O O Hf Hf O O O O O O Hf O O Hf Hf O O O O Hf O O Hf O O O Hf O Hf O O Pb Pb O Pb O O O Pb Pb Pb Pb O O O Pb", "tags": "0101000101110111110101010110000011101111000110111011010110100001100110101222221122222221122112121212111111122221122122211121221212122111112211111111111111111111", "positions_angstrom": [[0.085, 1.847, 6.47], [1.054, 8.146, 9.488], [5.733, 1.923, 9.132], [1.162, 5.566, 11.21], [9.48, 2.924, 5.839], [9.494, 8.159, 6.41], [8.336, 3.964, 6.466], [0.069, 2.578, 12.623], [6.788, 7.422, 6.18], [3.01, 2.908, 11.655], [6.868, 1.304, 10.106], [3.718, 0.105, 12.919], [6.843, 3.628, 5.891], [3.698, 6.805, 11.708], [4.571, 8.114, 11.318], [3.107, 4.352, 12.438], [6.083, 8.148, 11.969], [9.532, 1.439, 12.119], [8.656, 5.58, 6.361], [7.789, 10.074, 12.685], [0.212, 9.227, 6.761], [10.178, 4.877, 11.066], [4.4, 2.756, 8.737], [8.536, 6.003, 16.818], [8.275, 7.118, 6.842], [8.882, 7.104, 9.858], [1.249, 8.77, 10.929], [4.267, 8.167, 5.398], [3.259, 9.254, 6.149], [3.869, 7.798, 8.517], [1.657, 8.867, 6.038], [5.261, 3.991, 6.152], [9.113, 6.885, 14.509], [8.48, 8.333, 10.836], [2.421, 9.988, 13.708], [4.216, 2.88, 5.527], [3.952, 9.569, 11.667], [9.112, 2.632, 15.051], [7.237, 9.169, 11.434], [3.588, 3.108, 10.13], [1.594, 2.156, 5.921], [10.28, 0.24, 6.274], [2.362, 7.375, 8.945], [4.858, 8.002, 9.747], [4.929, -0.09, 13.99], [8.092, 7.309, 8.462], [8.353, 1.585, 9.527], [1.448, 2.432, 11.818], [9.971, 4.074, 12.469], [3.715, 9.208, 7.719], [9.362, 5.616, 15.462], [6.935, 1.87, 11.662], [5.203, 6.975, 6.078], [0.431, 5.448, 15.887], [8.313, 3.641, 8.046], [7.976, 1.799, 14.189], [8.018, 1.189, 12.675], [0.012, 2.103, 8.071], [10.415, 7.002, 9.419], [4.516, 6.73, 7.517], [3.172, 1.799, 6.198], [5.078, 5.465, 5.452], [3.427, 1.845, 7.809], [8.834, 5.779, 10.814], [10.114, 3.694, 9.966], [3.462, 0.288, 5.641], [4.916, 3.97, 7.764], [3.76, 1.659, 12.389], [6.688, 10.196, 10.292], [9.313, 2.744, 8.94], [2.436, 5.87, 12.236], [0.502, 9.185, 8.379], [9.326, 2.066, 16.538], [4.055, 4.062, 22.433], [1.578, 2.307, 24.191], [4.387, 5.812, 24.244], [9.637, 2.305, 24.245], [1.578, 5.809, 24.191], [5.173, 4.196, 18.464], [9.138, 5.782, 18.827], [2.944, 9.309, 22.718], [6.827, 9.31, 24.189], [5.532, 7.558, 23.819], [0.281, 4.054, 23.82], [4.055, 0.56, 22.434], [1.527, 7.56, 22.232], [0.28, 7.556, 23.819], [2.591, 7.595, 18.57], [4.168, 2.437, 16.728], [0.283, 0.555, 23.82], [8.195, 9.308, 22.717], [7.915, 3.988, 18.624], [5.106, 7.51, 18.538], [9.307, 0.556, 22.433], [3.959, 2.269, 18.878], [6.777, 7.555, 22.232], [5.406, 9.317, 20.292], [1.578, 9.307, 24.191], [-0.011, 0.563, 18.48], [6.829, 5.811, 24.192], [3.3, 5.583, 16.765], [2.678, 9.308, 20.521], [6.543, 4.088, 20.111], [5.38, 5.803, 20.375], [7.951, 0.554, 18.625], [1.247, 7.542, 20.122], [1.209, 4.036, 20.151], [2.944, 5.811, 22.718], [5.53, 0.558, 23.82], [4.386, 9.308, 24.244], [6.825, 2.307, 24.189], [3.986, 9.315, 18.792], [9.176, 9.304, 18.847], [9.638, 5.806, 24.242], [1.527, 4.058, 22.234], [9.345, 9.286, 16.723], [8.194, 2.305, 22.719], [8.194, 5.806, 22.717], [4.384, 2.312, 24.246], [0.142, 9.283, 20.272], [5.204, 0.577, 18.56], [-0.031, 7.445, 18.432], [9.305, 4.054, 22.434], [7.942, 2.297, 20.552], [2.944, 2.31, 22.717], [6.777, 0.558, 22.233], [2.668, 2.263, 20.58], [5.529, 4.06, 23.821], [9.168, 2.312, 18.822], [6.775, 4.06, 22.235], [7.919, 5.809, 20.513], [1.527, 0.56, 22.233], [9.306, 7.557, 22.43], [6.495, 7.568, 20.115], [7.898, 7.65, 18.654], [2.654, 5.837, 20.535], [6.586, 0.564, 20.126], [5.413, 2.364, 20.292], [4.056, 7.56, 22.431], [9.637, 9.306, 24.244], [1.337, 0.546, 20.112], [0.113, 5.785, 20.332], [3.903, 5.862, 18.9], [7.925, 9.342, 20.574], [2.672, 0.595, 18.59], [0.621, 8.614, 12.98], [5.596, 0.711, 16.201], [8.728, 4.185, 14.986], [5.187, 4.363, 16.209], [-0.062, 4.058, 18.436], [0.062, 2.378, 14.264], [2.622, 3.965, 18.705], [0.45, 0.291, 16.314], [1.486, 7.322, 16.489], [4.112, 8.42, 14.803], [1.734, 3.72, 16.574], [0.117, 2.291, 20.287], [4.117, 9.5, 16.698], [1.875, 6.691, 13.496], [7.75, 8.015, 15.907]]}, "run_times": ["melt and quench of 2 cells with the learned potential PET-MAD, 64 runs (160 atoms): 1,930 to 5,071 s each on 4 vCPUs (AMD EPYC, Intel Xeon).", "r²SCAN relaxation, 128 runs (160 atoms): 90 to 915 s each on 16 vCPUs (AMD EPYC, Intel Xeon).", "HSE06 single point, 4 runs (160 atoms): 415 to 471 s each on 16 vCPUs (AMD EPYC)."]}